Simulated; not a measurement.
{"material": "amorphous SiO₂/largely crystalline HfO₂ with an oxide layer of 75% Tl and 25% Ti", "family": "dipole layers between amorphous silica and largely crystalline hafnia", "design": {"dopant": "Tl", "codopant": "Ti", "share": 25}, "added_cations_1e14_per_cm2": {"Ti": 1.81, "Tl": 5.44}, "method": "Learned potentials made this structure. NEP89 quenched the two films, and PET-MAD relaxed them, and then, with every mass set to 25 u, melted the middle of the stack at 5000 K, held it at 3200 K for 4.5 ps, cooled it to 1400 K in 9 ps and then to 100 K, and relaxed it. r²SCAN at 500 eV (PAW, Γ point, dipole correction) then relaxed it for up to 12 steps, towards 0.12 eV/Å. Atoms tagged 0 stayed where the potentials put them, and those tagged 2 moved as one body. The undoped stacks' and crystalline oxides' values were calculated beforehand in the DFT code, with the same PAW files. A threshold shift is the vacuum step of a blank, which is the same stack with a layer of HfO₂, less this stack's.", "check_against_measurements": "This method missed its check: for six elements, differences between mean shifts were 0.32 V off, where 0.25 was allowed and predicting no change gives 0.44. That supports a large change's direction, and not its size. The other quantities are unchecked. Measured with Ti alone, in other stacks: about +0.25 V for 1 nm of its oxide (Maeng et al., Applied Physics Letters 96, 082905, 2010). No measured shift was compared for Tl.", "limits": "There is no silicon channel, gate metal or fixed charge, and the layer was put at the interface by hand. The potentials have no explicit long-range electrostatics. PET-MAD's energies favour large dipoles more than r²SCAN's do, so it probably exaggerates differences between layers. The slab's free faces can set its gap. The melt's height is fixed by an assumed volume for each oxide, which the added thickness mostly repeats.", "note": "This is one small glass. Its step scatters from glass to glass by 0.6 to 1.2 V, depending on the layer, so only the mean of many is a prediction. A state's shares are as the DFT code divides it among the atoms, and another division would give other shares.", "zero_of_the_shifts": "The blank only adds HfO₂ to HfO₂, which should shift nothing, yet its vacuum step lies 0.26 ± 0.05 V from that of the stack with no layer, for an unknown cause. So the zero of these shifts is unsure by about that much, and those from the blank were mostly more negative than the measured ones.", "threshold_shift_of_all_cells_V": {"mean": -0.962, "standard_error": 0.072, "cells": 125, "mean_from_the_stack_with_no_layer": -0.69}, "r2SCAN": {"vacuum_step_hafnia_less_silica_eV": -0.028, "slab_gap_eV": 3.301, "highest_filled_state_shares": {"Si": 0.0, "O": 0.62, "Hf": 0.03, "Tl": 0.35, "Ti": 0.0}, "lowest_empty_state_shares": {"Si": 0.0, "O": 0.22, "Hf": 0.04, "Tl": 0.13, "Ti": 0.6}, "threshold_shift_V": -1.376, "largest_force_left_eV_per_angstrom": 0.549, "dopants": {"Ti": {"effective_coordination_number": 4.43, "oxygen_bond_angstrom": 1.88, "share_of_its_oxygens_on_Si": 0.0, "share_of_its_oxygens_on_Hf": 0.78}, "Tl": {"effective_coordination_number": 2.57, "oxygen_bond_angstrom": 2.475, "share_of_its_oxygens_on_Si": 0.08, "share_of_its_oxygens_on_Hf": 0.83}}, "Si_O_Si_bridges": 47, "oxygens_on_one_Si": 2, "O_O_bonds": 0}, "structure_from_the_learned_potentials": {"cell_angstrom": [10.5, 10.5, 29.0], "elements": "Si O Si O O Si Si O Si O O O O Si O Si O O O O Si O Si O O Si Si Si O O O O Si O O Si O O O Si O O O Si O Si O O O O O O O Si Si O O O O O O O Si Si Si O Si O O Si O O O Hf O O O Hf Hf O Hf O O O O O O O O O O Hf O O O Hf O O O Hf O O O O O Hf O O O Hf O Hf O Hf Hf O Hf O O O O O Hf Hf O Hf Hf O O O Hf O Hf Hf O O Hf O O O Hf O Hf Hf Tl Tl O O O Tl Ti Tl O O Tl O Tl Ti O", "tags": "000011000110111111111010000111101010110101001101010011001110000000001100122111212212122122211111112122112221221221221211122211112212211221222111111111111111111", "positions_angstrom": [[4.75, 7.036, 8.633], [2.42, 5.132, 5.887], [0.911, 1.338, 6.152], [9.968, 1.146, 5.383], [8.349, 0.704, 12.008], [7.319, 5.596, 9.287], [4.015, 5.354, 6.265], [6.361, 6.863, 8.843], [9.177, 10.267, 5.816], [10.171, 7.957, 9.698], [5.685, 0.582, 11.849], [8.077, 5.046, 7.986], [1.995, 3.88, 12.468], [4.267, 0.668, 11.027], [6.338, 4.607, 10.135], [0.332, 8.333, 12.574], [3.17, 4.392, 10.209], [9.604, 7.21, 12.318], [4.549, 0.779, 9.43], [2.105, 8.85, 9.357], [1.813, 4.717, 9.364], [4.184, 5.686, 7.874], [2.863, 8.429, 10.703], [8.884, 2.545, 8.098], [4.571, 6.675, 5.477], [6.017, 2.934, 6.24], [1.333, 4.062, 6.481], [7.024, 1.38, 11.394], [0.944, 10.401, 15.929], [7.344, 5.431, 12.479], [3.533, 9.774, 11.33], [9.097, 10.41, 7.456], [0.506, 3.639, 11.799], [2.568, 8.235, 5.496], [3.536, 2.034, 11.496], [8.727, 3.839, 7.125], [0.05, 9.832, 11.946], [7.035, 1.326, 9.76], [7.56, 3.459, 6.035], [8.871, 5.841, 11.89], [10.188, 4.301, 6.488], [6.974, 2.88, 11.989], [1.618, 2.688, 5.646], [0.97, 7.788, 8.849], [1.614, 6.277, 9.051], [9.898, 0.708, 11.486], [4.386, 8.223, 7.573], [0.122, 2.069, 11.999], [6.209, 0.022, 7.492], [9.82, 0.748, 9.873], [0.701, 8.116, 7.314], [10.209, 9.089, 5.296], [0.601, 4.055, 10.238], [3.393, 3.653, 11.631], [6.171, 10.5, 5.862], [0.667, 1.459, 7.752], [8.514, 5.966, 10.31], [4.774, 4.294, 12.266], [4.083, 7.422, 10.124], [5.818, 1.536, 5.401], [7.659, 10.104, 5.286], [1.819, 3.884, 8.002], [4.148, 8.184, 5.95], [5.887, 1.155, 8.602], [1.2, 8.951, 6.01], [4.926, 4.071, 5.848], [9.696, 1.158, 8.342], [5.078, 9.391, 5.361], [9.831, 4.603, 12.381], [6.333, 4.344, 11.747], [1.77, 10.483, 6.022], [5.759, 2.565, 7.811], [4.394, 7.956, 19.282], [4.494, 2.477, 23.29], [0.494, 9.48, 21.701], [6.872, 4.219, 19.93], [8.108, 4.286, 16.197], [5.697, 9.483, 19.625], [7.16, 7.727, 22.187], [8.568, 7.804, 16.182], [4.497, 5.975, 23.288], [3.351, 0.727, 23.711], [6.991, 9.475, 18.1], [5.793, 7.725, 23.659], [1.608, 5.91, 18.087], [0.496, 5.979, 21.701], [5.744, 9.479, 21.703], [6.858, 2.356, 18.012], [0.541, 4.226, 23.656], [8.27, 2.477, 21.898], [8.272, 5.977, 21.896], [2.931, 4.246, 18.553], [6.872, 7.709, 20.055], [4.376, 4.245, 19.955], [4.148, 2.658, 18.001], [5.51, 6.023, 19.532], [9.658, 0.662, 19.689], [1.647, 0.78, 20.052], [8.6, 4.227, 23.709], [0.221, 5.98, 19.601], [5.742, 2.478, 21.702], [3.352, 7.728, 23.71], [9.388, 2.481, 17.948], [8.435, 0.485, 16.099], [0.491, 2.476, 21.698], [9.746, 2.476, 23.286], [3.35, 4.228, 23.714], [1.67, 7.643, 20.007], [5.792, 4.226, 23.659], [9.748, 9.476, 23.289], [6.933, 0.758, 20.042], [9.745, 5.976, 23.286], [0.544, 0.728, 23.658], [8.186, 4.211, 18.192], [1.909, 4.227, 22.185], [3.022, 9.478, 21.899], [2.874, 0.914, 18.301], [5.744, 5.976, 21.702], [2.044, 9.456, 18.275], [9.39, 5.948, 18.029], [1.64, 4.236, 20.098], [8.602, 0.729, 23.714], [4.496, 9.477, 23.288], [7.159, 0.727, 22.188], [6.857, 6.061, 18.045], [0.439, 9.447, 19.556], [8.244, 7.698, 18.225], [2.888, 7.843, 16.476], [3.019, 2.478, 21.9], [3.023, 5.976, 21.899], [5.559, 2.497, 19.557], [5.792, 0.729, 23.66], [1.909, 0.726, 22.184], [9.685, 9.472, 15.801], [1.798, 7.872, 11.859], [8.271, 9.477, 21.905], [1.911, 7.727, 22.185], [4.069, 5.874, 18.045], [8.602, 7.724, 23.713], [0.543, 7.728, 23.657], [7.158, 4.227, 22.185], [9.632, 4.201, 19.786], [8.23, 0.735, 18.209], [0.207, 2.466, 19.568], [8.117, 8.838, 9.823], [10.312, 5.919, 15.646], [3.232, 9.565, 14.174], [4.433, 0.619, 19.537], [0.202, 8.516, 14.165], [5.006, 8.38, 13.496], [2.827, 7.458, 18.222], [5.526, 1.88, 15.786], [9.64, 7.774, 19.752], [3.754, 0.263, 16.624], [6.464, 5.831, 15.537], [9.663, 9.423, 17.864], [9.682, 2.571, 15.333], [2.592, 9.585, 15.779], [1.632, 2.574, 18.09]]}, "structure_after_r2SCAN": {"cell_angstrom": [10.5, 10.5, 29.0], "elements": "Si O Si O O Si Si O Si O O O O Si O Si O O O O Si O Si O O Si Si Si O O O O Si O O Si O O O Si O O O Si O Si O O O O O O O Si Si O O O O O O O Si Si Si O Si O O Si O O O Hf O O O Hf Hf O Hf O O O O O O O O O O Hf O O O Hf O O O Hf O O O O O Hf O O O Hf O Hf O Hf Hf O Hf O O O O O Hf Hf O Hf Hf O O O Hf O Hf Hf O O Hf O O O Hf O Hf Hf Tl Tl O O O Tl Ti Tl O O Tl O Tl Ti O", "tags": "000011000110111111111010000111101010110101001101010011001110000000001100122111212212122122211111112122112221221221221211122211112212211221222111111111111111111", "positions_angstrom": [[4.75, 7.036, 8.633], [2.42, 5.132, 5.887], [0.911, 1.338, 6.152], [9.968, 1.146, 5.383], [8.358, 0.723, 11.984], [7.31, 5.585, 9.29], [4.015, 5.354, 6.265], [6.361, 6.863, 8.843], [9.177, 10.267, 5.816], [10.163, 7.99, 9.68], [5.706, 0.606, 11.844], [8.077, 5.046, 7.986], [1.986, 3.874, 12.474], [4.279, 0.668, 11.042], [6.313, 4.626, 10.144], [0.422, 8.264, 12.487], [3.16, 4.396, 10.216], [9.708, 7.127, 12.29], [4.562, 0.777, 9.44], [2.134, 8.831, 9.328], [1.801, 4.707, 9.372], [4.184, 5.686, 7.874], [2.919, 8.439, 10.676], [8.884, 2.545, 8.098], [4.571, 6.675, 5.477], [6.017, 2.934, 6.24], [1.333, 4.062, 6.481], [7.032, 1.41, 11.377], [2.782, 9.005, 15.961], [7.335, 5.466, 12.479], [3.518, 9.794, 11.343], [9.097, 10.41, 7.456], [0.507, 3.603, 11.802], [2.568, 8.235, 5.496], [3.533, 2.034, 11.491], [8.727, 3.839, 7.125], [0.025, 9.777, 11.947], [7.053, 1.327, 9.741], [7.56, 3.459, 6.035], [8.878, 5.799, 11.893], [10.188, 4.301, 6.488], [6.997, 2.911, 11.955], [1.618, 2.688, 5.646], [0.97, 7.788, 8.849], [1.575, 6.261, 9.044], [9.915, 0.678, 11.487], [4.386, 8.223, 7.573], [0.165, 2.022, 12.004], [6.209, 0.022, 7.492], [9.835, 0.736, 9.871], [0.701, 8.116, 7.314], [10.209, 9.089, 5.296], [0.598, 4.025, 10.241], [3.388, 3.652, 11.638], [6.171, 10.5, 5.862], [0.667, 1.459, 7.752], [8.517, 5.952, 10.31], [4.768, 4.286, 12.268], [4.118, 7.425, 10.109], [5.818, 1.536, 5.401], [7.659, 10.104, 5.286], [1.819, 3.884, 8.002], [4.148, 8.184, 5.95], [5.887, 1.155, 8.602], [1.2, 8.951, 6.01], [4.926, 4.071, 5.848], [9.696, 1.158, 8.342], [5.078, 9.391, 5.361], [9.79, 4.525, 12.361], [6.323, 4.37, 11.76], [1.77, 10.483, 6.022], [5.759, 2.565, 7.811], [6.57, 7.154, 19.655], [6.699, 1.69, 23.639], [2.699, 8.694, 22.051], [9.06, 3.438, 20.301], [10.414, 3.534, 16.554], [7.838, 8.684, 19.987], [9.365, 6.94, 22.536], [10.556, 6.951, 16.583], [6.702, 5.189, 23.638], [5.556, -0.059, 24.061], [9.084, 8.683, 18.454], [7.998, 6.939, 24.009], [3.789, 5.105, 18.414], [2.701, 5.192, 22.051], [7.95, 8.693, 22.052], [9.022, 1.634, 18.377], [2.746, 3.44, 24.006], [10.475, 1.69, 22.248], [10.478, 5.191, 22.246], [5.114, 3.448, 18.896], [9.068, 6.908, 20.401], [6.557, 3.44, 20.308], [6.324, 1.865, 18.34], [7.701, 5.208, 19.897], [11.849, -0.112, 20.102], [3.854, 0.002, 20.381], [10.806, 3.441, 24.059], [2.43, 5.203, 19.954], [7.947, 1.692, 22.052], [5.558, 6.941, 24.06], [11.558, 1.67, 18.339], [10.381, -0.17, 16.543], [2.696, 1.689, 22.048], [11.951, 1.689, 23.635], [5.555, 3.441, 24.064], [3.879, 6.868, 20.324], [7.997, 3.439, 24.008], [11.954, 8.69, 23.639], [9.106, -0.022, 20.393], [11.95, 5.189, 23.636], [2.749, -0.058, 24.008], [10.384, 3.433, 18.565], [4.114, 3.441, 22.535], [5.228, 8.691, 22.249], [5.027, 0.133, 18.595], [7.95, 5.19, 22.051], [4.098, 8.715, 18.521], [11.577, 5.204, 18.406], [3.833, 3.446, 20.443], [10.808, -0.058, 24.063], [6.701, 8.691, 23.638], [9.364, -0.059, 22.537], [9.029, 5.239, 18.4], [2.576, 8.684, 19.883], [10.397, 6.931, 18.668], [5.158, 7.055, 16.866], [5.225, 1.691, 22.25], [5.228, 5.19, 22.249], [7.73, 1.712, 19.914], [7.998, -0.058, 24.01], [4.114, -0.06, 22.534], [11.363, 8.695, 16.04], [1.837, 7.818, 11.746], [10.476, 8.691, 22.255], [4.116, 6.94, 22.534], [6.253, 5.075, 18.421], [10.807, 6.938, 24.062], [2.748, 6.942, 24.007], [9.364, 3.44, 22.534], [11.825, 3.428, 20.129], [10.381, -0.05, 18.644], [2.405, 1.682, 19.931], [8.109, 8.838, 9.853], [12.398, 5.174, 16.038], [5.083, 8.548, 14.445], [6.624, -0.2, 19.781], [0.558, 8.405, 14.053], [7.023, 8.503, 13.56], [5.023, 6.642, 18.591], [7.772, 1.173, 16.191], [11.842, 6.996, 20.142], [5.59, -0.405, 16.767], [8.701, 5.166, 15.886], [11.671, 8.678, 18.255], [11.877, 1.756, 15.732], [4.583, 8.678, 16.104], [3.793, 1.791, 18.417]]}, "run_times": ["melt and quench of 2 cells with the learned potential PET-MAD, 64 runs (159 atoms): 1,997 to 5,311 s each on 4 vCPUs (AMD EPYC, Intel Xeon).", "r²SCAN relaxation, 125 runs (159 atoms): 112 to 1,273 s each on 16 vCPUs (AMD EPYC, Intel Xeon).", "HSE06 single point, 4 runs (159 atoms): 459 to 720 s each on 16 vCPUs (AMD EPYC)."]}